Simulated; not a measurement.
{"formula": "Sc5Rh4Zn", "space_group": "P4/mmm", "property": "Bader charges", "method": {"name": "r²SCAN, with Bader's analysis of the density", "program": "our DFT code", "known_error": "In our tests on over 100 crystals, our DFT code's and VASP's mean charges of an element differed by 0.01 e in the median, and by about 0.3 e at most, in perchlorates, where our DFT code's match a calculation with all the electrons."}, "notes": ["Sites are numbered by element in the order of the structure's list, and are given only where an element's atoms differ by 0.05 e or more.", "A Bader charge is not an oxidation state: in a salt it's usually smaller, and in an alloy it also counts how the atoms share the space.", "Our own script averages the atoms' charges, and gives any maximum of the density on a bond between two like atoms of a non-metal or metalloid to those atoms.", "Electrons between the atoms, as in an electride, count as an atom's unless the density has a maximum there."], "structure": {"cell": {"a": 3.209, "c": 16.435}, "sites": [["Sc", "1a", 0, 0, 0], ["Sc", "2g", 0, 0, 0.1963], ["Sc", "2g", 0, 0, 0.3928], ["Rh", "2h", 0.5, 0.5, 0.0982], ["Rh", "2h", 0.5, 0.5, 0.2958], ["Zn", "1d", 0.5, 0.5, 0.5]], "relaxed_in": "r²SCAN", "starting_structure": "a calculated one from the Open Quantum Materials Database"}, "values": {"mean_charges_e": {"Sc": 1.55, "Rh": -1.65, "Zn": -1.18}, "charges_of_unlike_sites_e": {"Sc1": 1.57, "Sc2": 1.58, "Sc3": 1.52, "Rh1": -1.6, "Rh2": -1.7}, "mean_basin_volumes_Å3": {"Sc": 10.5, "Rh": 23.6, "Zn": 22.4}}, "ground_state": {"method": "r²SCAN", "program": "our DFT code", "energy_above_hull_meV_per_atom": 1, "magnetic_order": "none"}, "run_times": {"this_property": ["Our DFT code, r²SCAN single point with Bader charges (10 atoms, 484 k-points): 21 s on 4 vCPUs (AMD EPYC)."]}}